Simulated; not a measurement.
{"material": "amorphous Zr₁O₁.₄₅N₀.₃₆ on GaN", "family": "amorphous insulators on GaN and silicon carbide", "design": {"channel": "GaN", "host": "Zr", "guest": "Zr", "share": 0.4, "nitrogen": 0.2}, "what": "one periodic stack of partly crystallised Zr₁O₁.₄₅N₀.₃₆ and GaN(0001), with two interfaces", "formula": "Ga120Zr38H18N136O61", "method": "Quenched from the melt with the learned potential PET-MAD, and partly relaxed in r²SCAN with the channel's inner planes held. The barriers use this stack's line-up, HSE06 edges for the channel, and dielectric-dependent PBE0 edges for the vibrating glass. The channel is two mirrored halves, whose backs are capped with hydrogen and face each other across a gap.", "check_against_measurements": {"summary": "Barriers for holes were compared with 18 photoemission values from three groups, mostly of simple oxides on GaN. A change of insulator within one group's values was 0.63 eV off, against 1.03 eV for predicting no change, but among the metal oxides alone it was hardly better than predicting no change. Barriers for electrons failed the same check (1.6 eV off, no better than no change), and oxynitrides, the interface's own dipole and the other properties are unchecked.", "properties": {"barrier for holes": {"bar": "missed, with an error in a change of 0.63 eV, where 0.5 was allowed and predicting no change gives 1.03", "least_change_taken_as_resolved": "0.65 eV"}}, "failed": {"barrier for electrons": "an error in a change of 1.63 eV, against a bar of 0.50 and 1.60 for predicting no change"}}, "known_limit": "Against 12 measured cases on GaN and SiC, ten of this method's conduction edges were within about 0.8 eV, as often high as low. MgO's was about 3 eV too low, and that of an oxide of Al and Ti 1.5 eV too high. So a change in the barrier for electrons between insulators was no better than predicting none.", "caveats": ["By our own rule, a cell is partly crystallised if its cations' strongest Bragg peak is over half a perfect crystal's. Glassy ones have 0.15 to 0.4 of it, and some lie between.", "The hybrid's gaps of these glasses can miss those of real films by about 2 eV either way. Silica's is 9.9 eV against a measured 8.9 (Afanas'ev and Stesmans, 2000), and MgO's barriers on GaN are 2.3 eV for holes and 0.1 for electrons, against a measured 1.2 and 2.8 (Supardan and colleagues, 2019)."], "against_photoemission": "This very pair wasn't compared. In the check's ZrO₂ on GaN, the insulator's conduction edge over the channel's valence edge is 0.32 eV below one group's measured value, and the barrier for holes is 0.75 eV above one group's measured value. Nitrogen moves the valence edge, and this design may miss by another amount.", "quench_ps": 13.8, "partly_crystallised": true, "strongest_bragg_peak_of_the_cations": 0.635, "barriers_ev": {"electrons": 0.704, "holes": 0.281}, "r2scan_gap_at_one_k_point_ev": 2.173, "largest_force_left_ev_angstrom": 0.036, "structure_from_learned_potential": {"lattice_angstrom": [[9.567, 5.524, 0.0], [-9.567, 5.524, 0.0], [0.0, 0.0, 44.463]], "sites_fractional": [["Ga", 0.0034, 0.5049, 0.6317], ["Ga", 0.1695, 0.837, 0.6296], ["Ga", 0.0069, 0.0055, 0.6282], ["Ga", 0.1702, 0.3389, 0.6332], ["Ga", 0.3374, 0.6709, 0.6314], ["Ga", 0.3381, 0.1744, 0.6302], ["Ga", 0.5075, 0.5057, 0.6282], ["Ga", 0.6734, 0.8388, 0.6296], ["Ga", 0.5046, 0.0015, 0.6329], ["Ga", 0.6679, 0.3327, 0.6298], ["Ga", 0.8372, 0.6728, 0.6306], ["Ga", 0.8378, 0.1694, 0.632], ["N", 0.17, 0.6697, 0.6171], ["N", 0.339, 0.0052, 0.6176], ["N", 0.1717, 0.1745, 0.6161], ["N", 0.3365, 0.5049, 0.6168], ["N", 0.5038, 0.8362, 0.6169], ["N", 0.5045, 0.3355, 0.6154], ["N", 0.6727, 0.6734, 0.6155], ["N", 0.8391, 0.0056, 0.6162], ["N", 0.6703, 0.1666, 0.6171], ["N", 0.8359, 0.5023, 0.6171], ["N", 0.0041, 0.8369, 0.6156], ["N", 0.0029, 0.3376, 0.6176], ["Ga", 0.167, 0.6665, 0.5727], ["Ga", 0.3348, 0.001, 0.573], ["Ga", 0.1678, 0.1686, 0.5724], ["Ga", 0.3329, 0.5004, 0.5729], ["Ga", 0.5001, 0.8337, 0.5729], ["Ga", 0.5005, 0.3332, 0.5719], ["Ga", 0.6677, 0.6678, 0.572], ["Ga", 0.8339, 0.0011, 0.5723], ["Ga", 0.6672, 0.1661, 0.573], ["Ga", 0.8339, 0.5002, 0.5729], ["Ga", 0.0002, 0.8333, 0.572], ["Ga", 0.0005, 0.3337, 0.5733], ["N", 0.0, 0.5, 0.5582], ["N", 0.1667, 0.8333, 0.5582], ["N", 0.0, 0.0, 0.5582], ["N", 0.1667, 0.3333, 0.5582], ["N", 0.3333, 0.6667, 0.5582], ["N", 0.3333, 0.1667, 0.5582], ["N", 0.5, 0.5, 0.5582], ["N", 0.6667, 0.8333, 0.5582], ["N", 0.5, 0.0, 0.5582], ["N", 0.6667, 0.3333, 0.5582], ["N", 0.8333, 0.6667, 0.5582], ["N", 0.8333, 0.1667, 0.5582], ["Ga", 0.0, 0.5, 0.5142], ["Ga", 0.1667, 0.8333, 0.5142], ["Ga", 0.0, 0.0, 0.5142], ["Ga", 0.1667, 0.3333, 0.5142], ["Ga", 0.3333, 0.6667, 0.5142], ["Ga", 0.3333, 0.1667, 0.5142], ["Ga", 0.5, 0.5, 0.5142], ["Ga", 0.6667, 0.8333, 0.5142], ["Ga", 0.5, 0.0, 0.5142], ["Ga", 0.6667, 0.3333, 0.5142], ["Ga", 0.8333, 0.6667, 0.5142], ["Ga", 0.8333, 0.1667, 0.5142], ["N", 0.1667, 0.6667, 0.4998], ["N", 0.3333, 1.0, 0.4998], ["N", 0.1667, 0.1667, 0.4998], ["N", 0.3333, 0.5, 0.4998], ["N", 0.5, 0.8333, 0.4998], ["N", 0.5, 0.3333, 0.4998], ["N", 0.6667, 0.6667, 0.4998], ["N", 0.8333, 1.0, 0.4998], ["N", 0.6667, 0.1667, 0.4998], ["N", 0.8333, 0.5, 0.4998], ["N", 0.0, 0.8333, 0.4998], ["N", 1.0, 0.3333, 0.4998], ["Ga", 0.1667, 0.6667, 0.4558], ["Ga", 0.3333, 1.0, 0.4558], ["Ga", 0.1667, 0.1667, 0.4558], ["Ga", 0.3333, 0.5, 0.4558], ["Ga", 0.5, 0.8333, 0.4558], ["Ga", 0.5, 0.3333, 0.4558], ["Ga", 0.6667, 0.6667, 0.4558], ["Ga", 0.8333, 1.0, 0.4558], ["Ga", 0.6667, 0.1667, 0.4558], ["Ga", 0.8333, 0.5, 0.4558], ["Ga", 0.0, 0.8333, 0.4558], ["Ga", 1.0, 0.3333, 0.4558], ["N", 0.0, 0.5, 0.4414], ["N", 0.1667, 0.8333, 0.4414], ["N", 0.0, 0.0, 0.4414], ["N", 0.1667, 0.3333, 0.4414], ["N", 0.3333, 0.6667, 0.4414], ["N", 0.3333, 0.1667, 0.4414], ["N", 0.5, 0.5, 0.4414], ["N", 0.6667, 0.8333, 0.4414], ["N", 0.5, 0.0, 0.4414], ["N", 0.6667, 0.3333, 0.4414], ["N", 0.8333, 0.6667, 0.4414], ["N", 0.8333, 0.1667, 0.4414], ["Ga", 0.0, 0.5, 0.3974], ["Ga", 0.1667, 0.8333, 0.3974], ["Ga", 0.0, 0.0, 0.3974], ["Ga", 0.1667, 0.3333, 0.3974], ["Ga", 0.3333, 0.6667, 0.3974], ["Ga", 0.3333, 0.1667, 0.3974], ["Ga", 0.5, 0.5, 0.3974], ["Ga", 0.6667, 0.8333, 0.3974], ["Ga", 0.5, 0.0, 0.3974], ["Ga", 0.6667, 0.3333, 0.3974], ["Ga", 0.8333, 0.6667, 0.3974], ["Ga", 0.8333, 0.1667, 0.3974], ["N", 0.1667, 0.6667, 0.383], ["N", 0.3333, 1.0, 0.383], ["N", 0.1667, 0.1667, 0.383], ["N", 0.3333, 0.5, 0.383], ["N", 0.5, 0.8333, 0.383], ["N", 0.5, 0.3333, 0.383], ["N", 0.6667, 0.6667, 0.383], ["N", 0.8333, 1.0, 0.383], ["N", 0.6667, 0.1667, 0.383], ["N", 0.8333, 0.5, 0.383], ["N", 0.0, 0.8333, 0.383], ["N", 1.0, 0.3333, 0.383], ["H", 0.3333, 1.0, 0.36], ["H", 0.1667, 0.1667, 0.36], ["H", 0.3333, 0.5, 0.36], ["H", 0.5, 0.8333, 0.36], ["H", 0.6667, 0.6667, 0.36], ["H", 0.6667, 0.1667, 0.36], ["H", 0.8333, 0.5, 0.36], ["H", 0.0, 0.8333, 0.36], ["H", 1.0, 0.3333, 0.36], ["Ga", 0.9962, 0.4977, 0.9989], ["Ga", 0.1641, 0.8303, 0.9983], ["Ga", 0.9972, 0.9955, 0.9998], ["Ga", 0.1566, 0.3257, 0.0011], ["Ga", 0.3299, 0.6633, 0.0001], ["Ga", 0.3293, 0.1635, 0.0008], ["Ga", 0.4919, 0.4959, 0.9982], ["Ga", 0.667, 0.832, 0.003], ["Ga", 0.4953, 0.993, 0.0013], ["Ga", 0.6628, 0.3338, 0.0], ["Ga", 0.8298, 0.6629, 0.9995], ["Ga", 0.8271, 0.1642, 0.9997], ["N", 0.1628, 0.663, 0.0138], ["N", 0.3306, 0.9959, 0.0144], ["N", 0.161, 0.162, 0.015], ["N", 0.3256, 0.4951, 0.0141], ["N", 0.4974, 0.8282, 0.0152], ["N", 0.4965, 0.3325, 0.0139], ["N", 0.6617, 0.6606, 0.014], ["N", 0.8335, 0.0012, 0.0145], ["N", 0.6604, 0.1648, 0.0142], ["N", 0.8309, 0.498, 0.0137], ["N", 0.9963, 0.8283, 0.0142], ["N", 0.9927, 0.3312, 0.0144], ["Ga", 0.1661, 0.6663, 0.0579], ["Ga", 0.3327, 0.9992, 0.0583], ["Ga", 0.1658, 0.166, 0.0586], ["Ga", 0.3327, 0.4996, 0.0581], ["Ga", 0.4992, 0.8325, 0.059], ["Ga", 0.4997, 0.3336, 0.0581], ["Ga", 0.666, 0.6649, 0.0582], ["Ga", 0.8344, 0.0011, 0.0586], ["Ga", 0.6661, 0.1667, 0.0583], ["Ga", 0.8335, 0.5, 0.0581], ["Ga", 0.9999, 0.8326, 0.058], ["Ga", 0.9992, 0.3335, 0.0583], ["N", 0.0, 0.5, 0.0728], ["N", 0.1667, 0.8333, 0.0728], ["N", 0.0, 0.0, 0.0728], ["N", 0.1667, 0.3333, 0.0728], ["N", 0.3333, 0.6667, 0.0728], ["N", 0.3333, 0.1667, 0.0728], ["N", 0.5, 0.5, 0.0728], ["N", 0.6667, 0.8333, 0.0728], ["N", 0.5, 0.0, 0.0728], ["N", 0.6667, 0.3333, 0.0728], ["N", 0.8333, 0.6667, 0.0728], ["N", 0.8333, 0.1667, 0.0728], ["Ga", 0.0, 0.5, 0.1168], ["Ga", 0.1667, 0.8333, 0.1168], ["Ga", 0.0, 0.0, 0.1168], ["Ga", 0.1667, 0.3333, 0.1168], ["Ga", 0.3333, 0.6667, 0.1168], ["Ga", 0.3333, 0.1667, 0.1168], ["Ga", 0.5, 0.5, 0.1168], ["Ga", 0.6667, 0.8333, 0.1168], ["Ga", 0.5, 0.0, 0.1168], ["Ga", 0.6667, 0.3333, 0.1168], ["Ga", 0.8333, 0.6667, 0.1168], ["Ga", 0.8333, 0.1667, 0.1168], ["N", 0.1667, 0.6667, 0.1312], ["N", 0.3333, 1.0, 0.1312], ["N", 0.1667, 0.1667, 0.1312], ["N", 0.3333, 0.5, 0.1312], ["N", 0.5, 0.8333, 0.1312], ["N", 0.5, 0.3333, 0.1312], ["N", 0.6667, 0.6667, 0.1312], ["N", 0.8333, 1.0, 0.1312], ["N", 0.6667, 0.1667, 0.1312], ["N", 0.8333, 0.5, 0.1312], ["N", 0.0, 0.8333, 0.1312], ["N", 1.0, 0.3333, 0.1312], ["Ga", 0.1667, 0.6667, 0.1752], ["Ga", 0.3333, 1.0, 0.1752], ["Ga", 0.1667, 0.1667, 0.1752], ["Ga", 0.3333, 0.5, 0.1752], ["Ga", 0.5, 0.8333, 0.1752], ["Ga", 0.5, 0.3333, 0.1752], ["Ga", 0.6667, 0.6667, 0.1752], ["Ga", 0.8333, 1.0, 0.1752], ["Ga", 0.6667, 0.1667, 0.1752], ["Ga", 0.8333, 0.5, 0.1752], ["Ga", 0.0, 0.8333, 0.1752], ["Ga", 1.0, 0.3333, 0.1752], ["N", 0.0, 0.5, 0.1896], ["N", 0.1667, 0.8333, 0.1896], ["N", 0.0, 0.0, 0.1896], ["N", 0.1667, 0.3333, 0.1896], ["N", 0.3333, 0.6667, 0.1896], ["N", 0.3333, 0.1667, 0.1896], ["N", 0.5, 0.5, 0.1896], ["N", 0.6667, 0.8333, 0.1896], ["N", 0.5, 0.0, 0.1896], ["N", 0.6667, 0.3333, 0.1896], ["N", 0.8333, 0.6667, 0.1896], ["N", 0.8333, 0.1667, 0.1896], ["Ga", 0.0, 0.5, 0.2336], ["Ga", 0.1667, 0.8333, 0.2336], ["Ga", 0.0, 0.0, 0.2336], ["Ga", 0.1667, 0.3333, 0.2336], ["Ga", 0.3333, 0.6667, 0.2336], ["Ga", 0.3333, 0.1667, 0.2336], ["Ga", 0.5, 0.5, 0.2336], ["Ga", 0.6667, 0.8333, 0.2336], ["Ga", 0.5, 0.0, 0.2336], ["Ga", 0.6667, 0.3333, 0.2336], ["Ga", 0.8333, 0.6667, 0.2336], ["Ga", 0.8333, 0.1667, 0.2336], ["N", 0.1667, 0.6667, 0.248], ["N", 0.3333, 1.0, 0.248], ["N", 0.1667, 0.1667, 0.248], ["N", 0.3333, 0.5, 0.248], ["N", 0.5, 0.8333, 0.248], ["N", 0.5, 0.3333, 0.248], ["N", 0.6667, 0.6667, 0.248], ["N", 0.8333, 1.0, 0.248], ["N", 0.6667, 0.1667, 0.248], ["N", 0.8333, 0.5, 0.248], ["N", 0.0, 0.8333, 0.248], ["N", 1.0, 0.3333, 0.248], ["H", 0.3333, 1.0, 0.271], ["H", 0.1667, 0.1667, 0.271], ["H", 0.3333, 0.5, 0.271], ["H", 0.5, 0.8333, 0.271], ["H", 0.6667, 0.6667, 0.271], ["H", 0.6667, 0.1667, 0.271], ["H", 0.8333, 0.5, 0.271], ["H", 0.0, 0.8333, 0.271], ["H", 1.0, 0.3333, 0.271], ["O", 0.1582, 0.521, 0.7247], ["O", 0.7982, 0.7194, 0.8466], ["Zr", 0.0034, 0.3441, 0.701], ["O", 0.4014, 0.4722, 0.89], ["Zr", 0.2993, 0.5815, 0.873], ["O", 0.4544, 0.5933, 0.7217], ["N", 0.5649, 0.9676, 0.7842], ["Zr", 0.0323, 0.8169, 0.7543], ["O", 0.6717, 0.3208, 0.6721], ["O", 0.2205, 0.8867, 0.727], ["Zr", 0.6329, 0.1648, 0.9346], ["O", 0.7268, 0.8216, 0.7301], ["O", 0.1968, 0.8778, 0.8952], ["O", 0.8452, 0.6712, 0.7726], ["Zr", 0.6432, 0.1629, 0.8067], ["O", 0.3639, 0.0853, 0.8528], ["O", 0.8059, 0.2729, 0.8376], ["N", 0.4606, 0.4873, 0.7768], ["O", 0.6687, 0.3422, 0.9572], ["Zr", 0.3589, 0.4217, 0.8194], ["Zr", 0.1851, 0.7022, 0.7026], ["O", 0.6256, 0.7485, 0.9065], ["N", 0.2362, 0.1958, 0.9053], ["N", 0.794, 0.2979, 0.9058], ["Zr", 0.5325, 0.8247, 0.8225], ["O", 0.9374, 0.1578, 0.8987], ["Zr", 0.3783, 0.9309, 0.7633], ["O", 0.9884, 0.9637, 0.9579], ["O", 0.9617, 0.1667, 0.7273], ["Zr", 0.6397, 0.162, 0.7044], ["O", 0.3551, 0.7605, 0.9026], ["O", 0.3045, 0.1553, 0.9603], ["O", 0.0365, 0.6885, 0.841], ["N", 0.1541, 0.3618, 0.7777], ["Zr", 0.1175, 0.1707, 0.7589], ["O", 0.8129, 0.651, 0.9568], ["Zr", 0.9879, 0.7644, 0.8752], ["O", 0.3403, 0.6831, 0.9579], ["O", 0.0086, 0.5166, 0.6747], ["Zr", 0.4169, 0.2653, 0.8788], ["N", 0.1785, 0.3553, 0.6759], ["O", 0.8385, 0.6691, 0.6714], ["N", 0.1711, 0.4696, 0.9104], ["Zr", 0.776, 0.1335, 0.8705], ["O", 0.6032, 0.9972, 0.9028], ["Zr", 0.8488, 0.8959, 0.8237], ["O", 0.9541, 0.0152, 0.7841], ["O", 0.4377, 0.1075, 0.7925], ["Zr", 0.4066, 0.9539, 0.8793], ["O", 0.8201, 0.1859, 0.7836], ["Zr", 0.7903, 0.4897, 0.9228], ["Zr", 0.8337, 0.4652, 0.7608], ["Zr", 0.1656, 0.6783, 0.9306], ["O", 0.0193, 0.0053, 0.6703], ["O", 0.9544, 0.1479, 0.8401], ["O", 0.5245, 0.0033, 0.6744], ["Zr", 0.5271, 0.7955, 0.7013], ["O", 0.8126, 0.1791, 0.9584], ["O", 0.5142, 0.4079, 0.8425], ["Zr", 0.9775, 0.3225, 0.9296], ["O", 0.8011, 0.665, 0.9004], ["O", 0.4618, 0.1292, 0.9062], ["Zr", 0.7453, 0.9857, 0.7652], ["O", 0.6815, 0.8381, 0.9609], ["O", 0.9905, 0.6104, 0.9034], ["O", 0.2444, 0.2371, 0.8462], ["N", 0.8261, 0.3465, 0.7231], ["N", 0.1687, 0.4833, 0.8364], ["Zr", 0.3059, 0.5492, 0.7575], ["Zr", 0.3592, 0.387, 0.6938], ["O", 0.3351, 0.7811, 0.8453], ["Zr", 0.2427, 0.0484, 0.8165], ["O", 0.5202, 0.4968, 0.6687], ["O", 0.994, 0.4988, 0.9557], ["O", 0.7163, 0.9254, 0.8492], ["O", 0.3757, 0.7869, 0.7299], ["O", 0.1705, 0.8443, 0.6718], ["Zr", 0.4644, 0.2856, 0.7633], ["O", 0.5683, 0.0339, 0.8451], ["Zr", 0.1723, 0.0016, 0.9343], ["O", 0.6688, 0.0024, 0.7218], ["Zr", 0.7916, 0.5052, 0.6959], ["N", 0.1691, 0.8308, 0.956], ["O", 0.6914, 0.8572, 0.6716], ["Zr", 0.0741, 0.1182, 0.8745], ["N", 0.6823, 0.8078, 0.7925], ["Zr", 0.0014, 0.3241, 0.8117], ["O", 0.8519, 0.1684, 0.6746], ["O", 0.3458, 0.7018, 0.6738], ["Zr", 0.1611, 0.6606, 0.8158], ["Zr", 0.8144, 0.8093, 0.9327], ["O", 0.6096, 0.4221, 0.8971], ["O", 0.4547, 0.485, 0.9578], ["Zr", 0.5205, 0.8194, 0.9344], ["Zr", 0.871, 0.9883, 0.7002], ["O", 0.3345, 0.7025, 0.7864], ["O", 0.4879, 0.1278, 0.735], ["N", 0.2769, 0.2026, 0.7879], ["N", 0.6614, 0.4782, 0.7329], ["O", 0.0541, 0.9562, 0.8433], ["O", 0.3284, 0.1885, 0.6724], ["N", 0.4724, 0.6267, 0.8416], ["O", 0.2994, 0.2418, 0.7292], ["N", 0.1868, 0.8647, 0.7879], ["Zr", 0.2934, 0.3832, 0.9311], ["Zr", 0.1869, 0.0146, 0.6961], ["O", 0.984, 0.9292, 0.9014], ["O", 0.9851, 0.6437, 0.7269], ["O", 0.9939, 0.4999, 0.7907], ["O", 0.1213, 0.3029, 0.9596], ["Zr", 0.65, 0.6371, 0.7567], ["Zr", 0.6132, 0.5952, 0.8722], ["O", 0.5188, 0.9799, 0.9594], ["O", 0.6611, 0.3392, 0.7848], ["N", 0.0338, 0.9722, 0.7279]]}, "structure_after_r2scan": {"lattice_angstrom": [[9.567, 5.524, 0.0], [-9.567, 5.524, 0.0], [0.0, 0.0, 44.463]], "sites_fractional": [["Ga", 0.0027, 0.5051, 0.6324], ["Ga", 0.1688, 0.837, 0.6301], ["Ga", 0.0061, 0.0054, 0.6283], ["Ga", 0.1696, 0.3389, 0.6339], ["Ga", 0.3365, 0.6708, 0.6314], ["Ga", 0.3375, 0.1742, 0.6304], ["Ga", 0.5066, 0.5058, 0.6284], ["Ga", 0.6728, 0.8392, 0.6294], ["Ga", 0.5041, 0.002, 0.6326], ["Ga", 0.6684, 0.3341, 0.6302], ["Ga", 0.8366, 0.6726, 0.6307], ["Ga", 0.8376, 0.17, 0.6325], ["N", 0.169, 0.6697, 0.6172], ["N", 0.338, 0.005, 0.6175], ["N", 0.1714, 0.1746, 0.6162], ["N", 0.3357, 0.5047, 0.6168], ["N", 0.5031, 0.8365, 0.6168], ["N", 0.5044, 0.3358, 0.6156], ["N", 0.6722, 0.6734, 0.6155], ["N", 0.839, 0.0067, 0.6162], ["N", 0.6707, 0.1679, 0.6172], ["N", 0.836, 0.5028, 0.6171], ["N", 0.0037, 0.8369, 0.6157], ["N", 0.0026, 0.3382, 0.618], ["Ga", 0.1667, 0.6665, 0.5729], ["Ga", 0.3345, 0.001, 0.5731], ["Ga", 0.1677, 0.1688, 0.5726], ["Ga", 0.3327, 0.5003, 0.573], ["Ga", 0.5, 0.8337, 0.5729], ["Ga", 0.5006, 0.3332, 0.5722], ["Ga", 0.6677, 0.6677, 0.5721], ["Ga", 0.834, 0.0015, 0.5724], ["Ga", 0.6674, 0.1664, 0.5731], ["Ga", 0.834, 0.5003, 0.573], ["Ga", 0.0002, 0.8334, 0.5722], ["Ga", 0.0006, 0.3339, 0.5736], ["N", 0.0, 0.5, 0.5582], ["N", 0.1667, 0.8333, 0.5582], ["N", 0.0, 0.0, 0.5582], ["N", 0.1667, 0.3333, 0.5582], ["N", 0.3333, 0.6667, 0.5582], ["N", 0.3333, 0.1667, 0.5582], ["N", 0.5, 0.5, 0.5582], ["N", 0.6667, 0.8333, 0.5582], ["N", 0.5, 0.0, 0.5582], ["N", 0.6667, 0.3333, 0.5582], ["N", 0.8333, 0.6667, 0.5582], ["N", 0.8333, 0.1667, 0.5582], ["Ga", 0.0, 0.5, 0.5142], ["Ga", 0.1667, 0.8333, 0.5142], ["Ga", 0.0, 0.0, 0.5142], ["Ga", 0.1667, 0.3333, 0.5142], ["Ga", 0.3333, 0.6667, 0.5142], ["Ga", 0.3333, 0.1667, 0.5142], ["Ga", 0.5, 0.5, 0.5142], ["Ga", 0.6667, 0.8333, 0.5142], ["Ga", 0.5, 0.0, 0.5142], ["Ga", 0.6667, 0.3333, 0.5142], ["Ga", 0.8333, 0.6667, 0.5142], ["Ga", 0.8333, 0.1667, 0.5142], ["N", 0.1667, 0.6667, 0.4998], ["N", 0.3333, 1.0, 0.4998], ["N", 0.1667, 0.1667, 0.4998], ["N", 0.3333, 0.5, 0.4998], ["N", 0.5, 0.8333, 0.4998], ["N", 0.5, 0.3333, 0.4998], ["N", 0.6667, 0.6667, 0.4998], ["N", 0.8333, 1.0, 0.4998], ["N", 0.6667, 0.1667, 0.4998], ["N", 0.8333, 0.5, 0.4998], ["N", 0.0, 0.8333, 0.4998], ["N", 1.0, 0.3333, 0.4998], ["Ga", 0.1667, 0.6667, 0.4558], ["Ga", 0.3333, 1.0, 0.4558], ["Ga", 0.1667, 0.1667, 0.4558], ["Ga", 0.3333, 0.5, 0.4558], ["Ga", 0.5, 0.8333, 0.4558], ["Ga", 0.5, 0.3333, 0.4558], ["Ga", 0.6667, 0.6667, 0.4558], ["Ga", 0.8333, 1.0, 0.4558], ["Ga", 0.6667, 0.1667, 0.4558], ["Ga", 0.8333, 0.5, 0.4558], ["Ga", 0.0, 0.8333, 0.4558], ["Ga", 1.0, 0.3333, 0.4558], ["N", 0.0, 0.5, 0.4414], ["N", 0.1667, 0.8333, 0.4414], ["N", 0.0, 0.0, 0.4414], ["N", 0.1667, 0.3333, 0.4414], ["N", 0.3333, 0.6667, 0.4414], ["N", 0.3333, 0.1667, 0.4414], ["N", 0.5, 0.5, 0.4414], ["N", 0.6667, 0.8333, 0.4414], ["N", 0.5, 0.0, 0.4414], ["N", 0.6667, 0.3333, 0.4414], ["N", 0.8333, 0.6667, 0.4414], ["N", 0.8333, 0.1667, 0.4414], ["Ga", 0.0, 0.5, 0.3974], ["Ga", 0.1667, 0.8333, 0.3974], ["Ga", 0.0, 0.0, 0.3974], ["Ga", 0.1667, 0.3333, 0.3974], ["Ga", 0.3333, 0.6667, 0.3974], ["Ga", 0.3333, 0.1667, 0.3974], ["Ga", 0.5, 0.5, 0.3974], ["Ga", 0.6667, 0.8333, 0.3974], ["Ga", 0.5, 0.0, 0.3974], ["Ga", 0.6667, 0.3333, 0.3974], ["Ga", 0.8333, 0.6667, 0.3974], ["Ga", 0.8333, 0.1667, 0.3974], ["N", 0.1667, 0.6667, 0.383], ["N", 0.3333, 1.0, 0.383], ["N", 0.1667, 0.1667, 0.383], ["N", 0.3333, 0.5, 0.383], ["N", 0.5, 0.8333, 0.383], ["N", 0.5, 0.3333, 0.383], ["N", 0.6667, 0.6667, 0.383], ["N", 0.8333, 1.0, 0.383], ["N", 0.6667, 0.1667, 0.383], ["N", 0.8333, 0.5, 0.383], ["N", 0.0, 0.8333, 0.383], ["N", 1.0, 0.3333, 0.383], ["H", 0.3333, 1.0, 0.36], ["H", 0.1667, 0.1667, 0.36], ["H", 0.3333, 0.5, 0.36], ["H", 0.5, 0.8333, 0.36], ["H", 0.6667, 0.6667, 0.36], ["H", 0.6667, 0.1667, 0.36], ["H", 0.8333, 0.5, 0.36], ["H", 0.0, 0.8333, 0.36], ["H", 1.0, 0.3333, 0.36], ["Ga", 0.9975, 0.4969, 0.9989], ["Ga", 0.1638, 0.8293, 0.9988], ["Ga", 0.9974, 0.9944, 0.0], ["Ga", 0.1579, 0.3251, 0.0011], ["Ga", 0.3304, 0.6631, 0.0001], ["Ga", 0.3293, 0.163, 0.0005], ["Ga", 0.4919, 0.495, 0.9981], ["Ga", 0.667, 0.8313, 0.0029], ["Ga", 0.496, 0.9925, 0.0011], ["Ga", 0.6631, 0.3322, 0.9998], ["Ga", 0.8298, 0.6616, 0.9997], ["Ga", 0.8277, 0.164, 0.9999], ["N", 0.1635, 0.6622, 0.0141], ["N", 0.3314, 0.9961, 0.0144], ["N", 0.1615, 0.1611, 0.0151], ["N", 0.3263, 0.4947, 0.0142], ["N", 0.4979, 0.8279, 0.0153], ["N", 0.4971, 0.3318, 0.0138], ["N", 0.6617, 0.6599, 0.014], ["N", 0.8336, 0.0006, 0.0145], ["N", 0.661, 0.1642, 0.0143], ["N", 0.8313, 0.4966, 0.0137], ["N", 0.9958, 0.8271, 0.0146], ["N", 0.994, 0.3306, 0.0145], ["Ga", 0.1661, 0.6661, 0.0579], ["Ga", 0.3329, 0.9994, 0.0582], ["Ga", 0.1659, 0.1659, 0.0586], ["Ga", 0.3327, 0.4995, 0.058], ["Ga", 0.4992, 0.8325, 0.0589], ["Ga", 0.4997, 0.3334, 0.0579], ["Ga", 0.6659, 0.6648, 0.0581], ["Ga", 0.8344, 0.0011, 0.0585], ["Ga", 0.6659, 0.1666, 0.0582], ["Ga", 0.8335, 0.4998, 0.058], ["Ga", 0.9997, 0.8324, 0.0581], ["Ga", 0.9993, 0.3335, 0.0582], ["N", 0.0, 0.5, 0.0728], ["N", 0.1667, 0.8333, 0.0728], ["N", 0.0, 0.0, 0.0728], ["N", 0.1667, 0.3333, 0.0728], ["N", 0.3333, 0.6667, 0.0728], ["N", 0.3333, 0.1667, 0.0728], ["N", 0.5, 0.5, 0.0728], ["N", 0.6667, 0.8333, 0.0728], ["N", 0.5, 0.0, 0.0728], ["N", 0.6667, 0.3333, 0.0728], ["N", 0.8333, 0.6667, 0.0728], ["N", 0.8333, 0.1667, 0.0728], ["Ga", 0.0, 0.5, 0.1168], ["Ga", 0.1667, 0.8333, 0.1168], ["Ga", 0.0, 0.0, 0.1168], ["Ga", 0.1667, 0.3333, 0.1168], ["Ga", 0.3333, 0.6667, 0.1168], ["Ga", 0.3333, 0.1667, 0.1168], ["Ga", 0.5, 0.5, 0.1168], ["Ga", 0.6667, 0.8333, 0.1168], ["Ga", 0.5, 0.0, 0.1168], ["Ga", 0.6667, 0.3333, 0.1168], ["Ga", 0.8333, 0.6667, 0.1168], ["Ga", 0.8333, 0.1667, 0.1168], ["N", 0.1667, 0.6667, 0.1312], ["N", 0.3333, 1.0, 0.1312], ["N", 0.1667, 0.1667, 0.1312], ["N", 0.3333, 0.5, 0.1312], ["N", 0.5, 0.8333, 0.1312], ["N", 0.5, 0.3333, 0.1312], ["N", 0.6667, 0.6667, 0.1312], ["N", 0.8333, 1.0, 0.1312], ["N", 0.6667, 0.1667, 0.1312], ["N", 0.8333, 0.5, 0.1312], ["N", 0.0, 0.8333, 0.1312], ["N", 1.0, 0.3333, 0.1312], ["Ga", 0.1667, 0.6667, 0.1752], ["Ga", 0.3333, 1.0, 0.1752], ["Ga", 0.1667, 0.1667, 0.1752], ["Ga", 0.3333, 0.5, 0.1752], ["Ga", 0.5, 0.8333, 0.1752], ["Ga", 0.5, 0.3333, 0.1752], ["Ga", 0.6667, 0.6667, 0.1752], ["Ga", 0.8333, 1.0, 0.1752], ["Ga", 0.6667, 0.1667, 0.1752], ["Ga", 0.8333, 0.5, 0.1752], ["Ga", 0.0, 0.8333, 0.1752], ["Ga", 1.0, 0.3333, 0.1752], ["N", 0.0, 0.5, 0.1896], ["N", 0.1667, 0.8333, 0.1896], ["N", 0.0, 0.0, 0.1896], ["N", 0.1667, 0.3333, 0.1896], ["N", 0.3333, 0.6667, 0.1896], ["N", 0.3333, 0.1667, 0.1896], ["N", 0.5, 0.5, 0.1896], ["N", 0.6667, 0.8333, 0.1896], ["N", 0.5, 0.0, 0.1896], ["N", 0.6667, 0.3333, 0.1896], ["N", 0.8333, 0.6667, 0.1896], ["N", 0.8333, 0.1667, 0.1896], ["Ga", 0.0, 0.5, 0.2336], ["Ga", 0.1667, 0.8333, 0.2336], ["Ga", 0.0, 0.0, 0.2336], ["Ga", 0.1667, 0.3333, 0.2336], ["Ga", 0.3333, 0.6667, 0.2336], ["Ga", 0.3333, 0.1667, 0.2336], ["Ga", 0.5, 0.5, 0.2336], ["Ga", 0.6667, 0.8333, 0.2336], ["Ga", 0.5, 0.0, 0.2336], ["Ga", 0.6667, 0.3333, 0.2336], ["Ga", 0.8333, 0.6667, 0.2336], ["Ga", 0.8333, 0.1667, 0.2336], ["N", 0.1667, 0.6667, 0.248], ["N", 0.3333, 1.0, 0.248], ["N", 0.1667, 0.1667, 0.248], ["N", 0.3333, 0.5, 0.248], ["N", 0.5, 0.8333, 0.248], ["N", 0.5, 0.3333, 0.248], ["N", 0.6667, 0.6667, 0.248], ["N", 0.8333, 1.0, 0.248], ["N", 0.6667, 0.1667, 0.248], ["N", 0.8333, 0.5, 0.248], ["N", 0.0, 0.8333, 0.248], ["N", 1.0, 0.3333, 0.248], ["H", 0.3333, 1.0, 0.271], ["H", 0.1667, 0.1667, 0.271], ["H", 0.3333, 0.5, 0.271], ["H", 0.5, 0.8333, 0.271], ["H", 0.6667, 0.6667, 0.271], ["H", 0.6667, 0.1667, 0.271], ["H", 0.8333, 0.5, 0.271], ["H", 0.0, 0.8333, 0.271], ["H", 1.0, 0.3333, 0.271], ["O", 0.1559, 0.5214, 0.7249], ["O", 0.8018, 0.6832, 0.8455], ["Zr", 0.0001, 0.3414, 0.7029], ["O", 0.401, 0.4605, 0.8895], ["Zr", 0.3067, 0.5779, 0.8729], ["O", 0.452, 0.5917, 0.7219], ["N", 0.5644, 0.9634, 0.7847], ["Zr", 0.0339, 0.8253, 0.7563], ["O", 0.6756, 0.327, 0.6724], ["O", 0.2167, 0.8893, 0.728], ["Zr", 0.6336, 0.1586, 0.9342], ["O", 0.7192, 0.8202, 0.7282], ["O", 0.1997, 0.8703, 0.897], ["O", 0.8465, 0.6807, 0.7758], ["Zr", 0.6448, 0.1592, 0.8074], ["O", 0.361, 0.0714, 0.8515], ["O", 0.8059, 0.2821, 0.8371], ["N", 0.4612, 0.4888, 0.7766], ["O", 0.6678, 0.3359, 0.9571], ["Zr", 0.3578, 0.4154, 0.8189], ["Zr", 0.184, 0.7033, 0.703], ["O", 0.623, 0.7394, 0.907], ["N", 0.2328, 0.1845, 0.9045], ["N", 0.7982, 0.2946, 0.9054], ["Zr", 0.5582, 0.8261, 0.8242], ["O", 0.9323, 0.1447, 0.9016], ["Zr", 0.3771, 0.9255, 0.7636], ["O", 0.9879, 0.9587, 0.9587], ["O", 0.9563, 0.1629, 0.729], ["Zr", 0.6391, 0.1638, 0.7034], ["O", 0.3551, 0.755, 0.9025], ["O", 0.3031, 0.1549, 0.9601], ["O", 0.0655, 0.6977, 0.8442], ["N", 0.1519, 0.3547, 0.7779], ["Zr", 0.1254, 0.1668, 0.7596], ["O", 0.8114, 0.6465, 0.9573], ["Zr", 0.9905, 0.7588, 0.8764], ["O", 0.3412, 0.6835, 0.9582], ["O", 0.0066, 0.5169, 0.6754], ["Zr", 0.4129, 0.2534, 0.8777], ["N", 0.1763, 0.3526, 0.6766], ["O", 0.8373, 0.6687, 0.6714], ["N", 0.1755, 0.4636, 0.9102], ["Zr", 0.7869, 0.1473, 0.8713], ["O", 0.6064, 0.9922, 0.9033], ["Zr", 0.8525, 0.8416, 0.8181], ["O", 0.0198, 0.9844, 0.7876], ["O", 0.4383, 0.104, 0.7923], ["Zr", 0.4087, 0.9474, 0.8785], ["O", 0.8269, 0.1702, 0.7866], ["Zr", 0.7882, 0.485, 0.9229], ["Zr", 0.8389, 0.4711, 0.7616], ["Zr", 0.1679, 0.6787, 0.9307], ["O", 0.0176, 0.0054, 0.67], ["O", 0.9702, 0.1849, 0.8453], ["O", 0.5229, 0.0058, 0.6739], ["Zr", 0.5248, 0.7945, 0.7004], ["O", 0.8138, 0.1792, 0.9589], ["O", 0.5112, 0.3975, 0.8421], ["Zr", 0.982, 0.3184, 0.93], ["O", 0.7987, 0.6594, 0.9009], ["O", 0.4636, 0.123, 0.9052], ["Zr", 0.7333, 0.9846, 0.7638], ["O", 0.681, 0.8356, 0.9612], ["O", 0.9886, 0.6037, 0.9046], ["O", 0.24, 0.2242, 0.8451], ["N", 0.8275, 0.3462, 0.7244], ["N", 0.1869, 0.4869, 0.8349], ["Zr", 0.3019, 0.5417, 0.7577], ["Zr", 0.3562, 0.3838, 0.6937], ["O", 0.3538, 0.7821, 0.8446], ["Zr", 0.2338, 0.0455, 0.8156], ["O", 0.5159, 0.4983, 0.6689], ["O", 0.9994, 0.4966, 0.9561], ["O", 0.751, 0.915, 0.8447], ["O", 0.3755, 0.7931, 0.7277], ["O", 0.1688, 0.8436, 0.6721], ["Zr", 0.4733, 0.2835, 0.7632], ["O", 0.588, 0.031, 0.846], ["Zr", 0.1707, 0.9961, 0.9344], ["O", 0.6646, 0.0025, 0.7209], ["Zr", 0.7995, 0.5104, 0.6966], ["N", 0.1689, 0.8274, 0.9569], ["O", 0.6896, 0.8587, 0.6709], ["Zr", 0.0665, 0.1095, 0.8745], ["N", 0.6897, 0.8075, 0.7892], ["Zr", 0.0034, 0.3324, 0.8132], ["O", 0.8505, 0.1705, 0.6751], ["O", 0.3424, 0.6998, 0.6734], ["Zr", 0.1759, 0.6688, 0.8152], ["Zr", 0.8128, 0.8043, 0.9329], ["O", 0.6083, 0.4108, 0.897], ["O", 0.4541, 0.4811, 0.9578], ["Zr", 0.5216, 0.8151, 0.9339], ["Zr", 0.8691, 0.9878, 0.7003], ["O", 0.3347, 0.7032, 0.7834], ["O", 0.4907, 0.1321, 0.7343], ["N", 0.291, 0.2126, 0.788], ["N", 0.6694, 0.4815, 0.734], ["O", 0.047, 0.9445, 0.8457], ["O", 0.3283, 0.1883, 0.6724], ["N", 0.486, 0.6259, 0.8422], ["O", 0.2956, 0.2372, 0.7294], ["N", 0.192, 0.8576, 0.7887], ["Zr", 0.2949, 0.3732, 0.9309], ["Zr", 0.1837, 0.014, 0.6963], ["O", 0.9846, 0.9204, 0.903], ["O", 0.9811, 0.6448, 0.7282], ["O", 0.997, 0.5055, 0.7923], ["O", 0.1248, 0.2998, 0.9598], ["Zr", 0.6434, 0.6358, 0.7552], ["Zr", 0.6139, 0.5822, 0.8721], ["O", 0.5199, 0.9788, 0.9596], ["O", 0.6674, 0.3359, 0.7849], ["N", 0.0284, 0.972, 0.7273]]}, "definitions": "The barrier for holes is the channel's valence edge less the insulator's, and that for electrons is the insulator's conduction edge less the channel's. By our own rule, the glass's valence edge passes over one filled level for every 20 anions, which in oxides usually puts it 0.2 to 0.7 eV under the highest, and with nitrogen can put it further. Its conduction edge passes over up to as many empty levels that are spread over fewer than ten atoms.", "run_times": ["r²SCAN and HSE06 on the channel's crystal (4 atoms): 11 s on 16 vCPUs (Intel Xeon).", "melt, quench and vibrations of the glass with PET-MAD, 6 runs (101 atoms): 2,112 to 2,162 s each on 4 vCPUs (AMD EPYC).", "r²SCAN relaxation of the glass in the DFT code, 6 runs (101 atoms): 88 to 740 s each on 16 vCPUs (AMD EPYC).", "levels of the glass in the DFT code, once with HSE06 and twice with dielectric-dependent PBE0, 6 runs (101 atoms): 194 to 850 s each on 16 vCPUs (AMD EPYC, Intel Xeon).", "melt and quench of the insulator on the channel with PET-MAD, 10 runs (283 atoms): 1,457 to 4,417 s each on 16 vCPUs (AMD EPYC).", "r²SCAN relaxation of the stack in the DFT code, 10 runs (373 atoms): 389 to 956 s each on 16 vCPUs (AMD EPYC, Intel Xeon)."]}